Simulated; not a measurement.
{"formula": "Cs3Br2Cl", "space_group": "Immm", "property": "orbital make-up of the electronic states", "method": {"name": "r²SCAN+rVV10, with Löwdin's projections of the states", "program": "our DFT code", "known_error": "In our tests on 61 crystals, our DFT code and VASP agreed within 0.05 eV on a centre and 1 point on a share nine times in ten, but another choice of orbitals often changes a share by 10 to 60% of itself, and typically moves a centre by 0.1 eV, or by 0.3 for an early metal's d and 0.7 for a metal's p."}, "notes": ["Our DFT code projects the states on free atoms' orbitals, made orthogonal by Löwdin's method, and our own script averages over energy, so counts and shares are approximate.", "A shell's centre is the mean energy of the middle 80% of its filled states, over all its element's atoms, and its marks are the means around their 10% and 90% points. Its count includes its share of the bonds, so a formally empty shell has one too.", "Energies are from the valence-band top, and states are counted down to −17 eV. A shell may have gaps between its marks, so its centre is a mean and needn't be a level. Weight in a distant band can pull a mark far out, and the centre too.", "The shares of the highest filled and the lowest empty state are means over any states that are degenerate with them. Those within 0.3 eV can differ, since a flatter band nearby can outweigh that state.", "The empty d shell of Cs isn't projected on, so the other atoms' shares take in part of that weight.", "These states are calculated without spin–orbit coupling, which would split Br 4p and Cs 5p.", "The remaining notes are on the crystal's structure and ground state.", "The gap of a halide in r²SCAN+rVV10 is typically 25 to 35% too narrow, by our tests."], "caution": "Some of these results are doubtful; see the notes after them.", "values": {"filled_shells": {"Cs 5p": {"electrons_per_atom": 6.0, "centre_eV": -6.22, "lower_mark_eV": -6.4, "upper_mark_eV": -6.1}, "Br 4p": {"electrons_per_atom": 5.8, "centre_eV": -0.27, "lower_mark_eV": -0.6, "upper_mark_eV": -0.1}, "Cl 3p": {"electrons_per_atom": 5.8, "centre_eV": -0.61, "lower_mark_eV": -0.8, "upper_mark_eV": -0.4}}, "shares_within_0.3_eV_of_the_valence_band_top_percent": {"Br 4p": 91, "Cl 3p": 5, "the rest": 4}, "shares_within_0.3_eV_of_the_conduction_band_bottom_percent": {"Br 4p": 1, "the rest": 99}, "shares_of_the_highest_filled_state_percent": {"Br 4p": 96, "the rest": 3}, "shares_of_the_lowest_empty_state_percent": {"the rest": 100}}, "structure": {"cell": {"a": 5.032, "b": 7.132, "c": 15.111}, "sites": [["Cs", "2a", 0, 0, 0], ["Cs", "4i", 0, 0, 0.3413], ["Br", "4j", 0.5, 0, 0.1692], ["Cl", "2d", 0.5, 0, 0.5]], "relaxed_in": "r²SCAN+rVV10", "starting_structure": "a calculated one from the Alexandria database"}, "ground_state": {"method": "r²SCAN+rVV10", "program": "our DFT code", "energy_above_hull_meV_per_atom": 44, "magnetic_order": "none"}, "notes_on_the_results": {"notes": ["The highest energy at which Cs 5p holds most of the states is −6.06 eV, and the next band begins 5.15 eV above that.", "The rest of the states lies in shells that aren't named, such as most elements' outer s, or in no orbital, as between the atoms. At the conduction-band bottom it is so large that the named shells are a poor description. Most metals' empty p shells aren't projected on, so their neighbours' counts and shares take in part of that weight."]}, "run_times": {"this_property": ["Our DFT code, r²SCAN+rVV10 single point with density of states (6 atoms, 6×6×6 k-mesh, 12×12×12 k-mesh for the density of states): 35 s on 16 vCPUs (Intel Xeon)."]}}